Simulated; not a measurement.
{"formula": "Mg2Ir2Ge", "space_group": "Immm", "property": "orbital make-up of the electronic states", "method": {"name": "r²SCAN, with Löwdin's projections of the states", "program": "our DFT code", "known_error": "In our tests on 61 crystals, our DFT code and VASP agreed within 0.05 eV on a centre and 1 point on a share nine times in ten, but another choice of orbitals often changes a share by 10 to 60% of itself, and typically moves a centre by 0.1 eV, or by 0.3 for an early metal's d and 0.7 for a metal's p."}, "notes": ["Our DFT code projects the states on free atoms' orbitals, made orthogonal by Löwdin's method, and our own script averages over energy, so counts and shares are approximate.", "A shell's centre is the mean energy of the middle 80% of its filled states, over all its element's atoms, and its marks are the means around their 10% and 90% points. Its count includes its share of the bonds, so a formally empty shell has one too.", "Energies are from the Fermi level, and states are counted down to −12 eV, or −17 for Ge 4s and Ge 4p. A shell may have gaps between its marks, so its centre is a mean and needn't be a level. Weight in a distant band can pull a mark far out, and the centre too.", "Densities of states are of both spins, and are converged to about 5%, except beside narrow peaks and in dips. Those at the Fermi level are averaged over about 0.1 eV, so beside a steep edge they take in its tail.", "The rest of the states lies in shells that aren't named, such as most elements' outer s, or in no orbital, as between the atoms. Most metals' empty p shells aren't projected on, so their neighbours' counts and shares take in part of that weight.", "These states are calculated without spin–orbit coupling, which would split Ir 5d."], "values": {"filled_shells": {"Ir 5d": {"electrons_per_atom": 8.4, "centre_eV": -2.88, "lower_mark_eV": -5.0, "upper_mark_eV": -1.1}, "Ge 4s": {"electrons_per_atom": 1.5, "centre_eV": -9.64, "lower_mark_eV": -11.0, "upper_mark_eV": -3.3}, "Ge 4p": {"electrons_per_atom": 3.0, "centre_eV": -4.61, "lower_mark_eV": -6.7, "upper_mark_eV": -1.6}}, "states_at_the_fermi_level_per_eV_per_atom": 0.38, "mean_states_per_eV_per_atom_in_ranges_from_the_fermi_level": {"−1.5 to 0 eV": 0.46, "−0.3 to 0 eV": 0.41, "0 to 0.3 eV": 0.38, "0 to 1.5 eV": 0.35}, "shares_at_the_fermi_level_percent": {"Ir 5d": 53, "Ge 4p": 16, "Ge 4s": 3, "the rest": 28}, "states_at_the_fermi_level_per_eV_per_atom_of_its_element": {"Ir 5d": 0.51, "Ge 4s": 0.063, "Ge 4p": 0.3}}, "structure": {"cell": {"a": 3.852, "b": 5.524, "c": 8.007}, "sites": [["Mg", "4i", 0, 0, 0.3004], ["Ir", "4g", 0, 0.2669, 0], ["Ge", "2b", 0, 0.5, 0.5]], "relaxed_in": "r²SCAN", "starting_structure": "a calculated one from the Open Quantum Materials Database"}, "ground_state": {"method": "r²SCAN", "program": "our DFT code", "energy_above_hull_meV_per_atom": 9, "magnetic_order": "none"}, "notes_on_the_results": {"notes": ["Within 1.5 eV of the Fermi level the density of states, per eV and atom and averaged over about 0.1 eV, is highest (0.67) at −1.35 eV. Within 1.5 eV of the Fermi level it is lowest (0.29) at the upper end of that range."]}, "run_times": {"this_property": ["Our DFT code, r²SCAN single point with density of states (5 atoms, 11×11×11 k-mesh, 21×21×21 k-mesh for the density of states): 21 s on 16 vCPUs (AMD EPYC)."]}}